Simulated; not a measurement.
{"formula": "C10H6N2O4Se2", "space_group": "P2_1/c", "property": "band gap", "method": {"name": "HSE06, without phonons or spin–orbit coupling, but for the values that name the coupling", "program": "dft", "known_error": ""}, "notes": ["HSE06's band edges were sought on its k-mesh, at points where the ground state's bands lie at or near their edges, and where its own levels pointed to a narrower gap. So a place that symmetry doesn't fix is usually taken from those bands, and is only rough.", "Coordinates of k are in the reciprocal axes of the conventional cell."], "structure": {"cell": {"a": 8.842, "b": 5.138, "c": 14.656, "beta": 123.61}, "sites": [["C", "4e", 0.0361, 0.1825, 0.0915], ["C", "4e", 0.0943, 0.1557, 0.6901], ["C", "4e", 0.1635, 0.0005, 0.1197], ["C", "4e", 0.3069, 0.0304, 0.2389], ["C", "4e", 0.3492, 0.167, 0.8865], ["H", "4e", 0.2492, 0.1437, 0.9073], ["H", "4e", 0.4482, 0.1859, 0.4389], ["H", "4e", 0.4181, -0.0173, 0.8967], ["O", "4e", 0.0147, 0.5286, 0.1961], ["O", "4e", 0.4385, 0.6079, 0.7946], ["N", "4e", 0.2585, 0.2448, 0.2745], ["Se", "4e", 0.1866, 0.7366, 0.0393]], "relaxed_in": "r²SCAN+rVV10", "starting_structure": "a measured one from the Crystallography Open Database"}, "values": {"band_gap_eV": 1.88, "gap_type": "direct", "valence_top_at": "near k = (0, 0.37, 0.03)", "conduction_bottom_at": "near k = (0, 0.37, 0.03)", "least_direct_gap_eV": 1.88, "band_gap_with_spin_orbit_eV": 1.88}, "ground_state": {"method": "r²SCAN+rVV10", "program": "dft", "energy_above_hull_meV_per_atom": 301, "band_gap_eV": 1.15, "magnetic_order": "none"}, "notes_on_the_results": {"notes": ["The valence bands are as high at the zone-boundary point k = (0, 0.5, 0), to within 0.01 eV.", "Spin–orbit coupling doesn't change the gap in r²SCAN on this structure, and so is taken not to change HSE06's.", "The remaining notes are on the crystal's structure and ground state.", "Its volume ends 7% smaller than in the measured structure from which it began. The calculation leaves out thermal and zero-point expansion."]}, "run_times": {"this_property": ["HSE06 single point with band energies (48 atoms, 30 k-points, bands at 9 k-points): 52 s on 32 vCPUs (Intel Xeon).", "r²SCAN single point, 2 runs (48 atoms): 7 s (72 k-points) and 11 s (24 k-points) on 16 vCPUs.", "r²SCAN single point with band energies, 3 runs (48 atoms, 24 k-points): from 8 s (bands at 31 k-points) to 28 s (bands at 56 k-points) on 16 vCPUs, summing to 44 s.", "r²SCAN+SOC single point with band energies (48 atoms, 24 k-points, with a search for the band edges over many further k-points): 43 s on 16 vCPUs (Intel Xeon).", "Together these used 56 vCPU-minutes.", "Of these, the runs added for a study of the band edges with spin–orbit coupling (methods run: r²SCAN, r²SCAN+SOC) used 28 vCPU-minutes.", "A calculation may also rest on runs that weren't added for it."]}}